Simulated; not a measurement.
{"formula": "KThReN4", "space_group": "P2_1/m", "property": "band gap", "method": {"name": "HSE06, without phonons or spin–orbit coupling, but for the values that name the coupling", "program": "dft", "known_error": "In our tests on 150 semiconductors to which it gave 1 to 4 eV, HSE06 missed the measured gap by 0.3 eV on average, and was up to about 1 eV too narrow in ionic ones."}, "notes": ["HSE06's band edges were sought on its k-mesh, at points where the ground state's bands lie at or near their edges, and where its own levels pointed to a narrower gap. So a place that symmetry doesn't fix is usually taken from those bands, and is only rough.", "The change that spin–orbit coupling makes to the gap is from HSE06 made self-consistent with it.", "Coordinates of k are in the reciprocal axes of the conventional cell."], "values": {"band_gap_eV": 3.46, "gap_type": "indirect", "valence_top_at": "near k = (0.2, 0, −0.42)", "conduction_bottom_at": "zone-boundary point k = (0.5, 0, 0)", "least_direct_gap_eV": 3.55, "least_direct_gap_at": "near k = (0.39, 0, −0.09)", "band_gap_with_spin_orbit_eV": 3.45, "least_direct_gap_with_spin_orbit_eV": 3.56}, "structure": {"cell": {"a": 6.275, "b": 5.906, "c": 7.883, "beta": 96.3}, "sites": [["K", "2e", 0.1484, 0.25, 0.3877], ["Th", "2e", 0.2936, 0.25, 0.9334], ["Re", "2e", 0.7852, 0.25, 0.8512], ["N", "2e", 0.9382, 0.25, 0.0548], ["N", "2e", 0.9931, 0.25, 0.7098], ["N", "4f", 0.4017, 0.512, 0.1592]], "relaxed_in": "r²SCAN", "starting_structure": "a calculated one from the Alexandria database"}, "ground_state": {"method": "r²SCAN", "program": "dft", "energy_above_hull_meV_per_atom": 19, "band_gap_eV": 2.76, "band_gap_with_spin_orbit_eV": 2.74, "magnetic_order": "none"}, "run_times": {"this_property": ["HSE06 single point with band energies, 2 runs (14 atoms): 15 s (18 k-points, bands at 4 k-points) and 32 s (36 k-points, bands at 11 k-points) on 16 vCPUs (Intel Xeon).", "HSE06+SOC single point with band energies (14 atoms, 18 k-points, bands at 4 k-points): 89 s on 16 vCPUs (Intel Xeon).", "Together these used 36 vCPU-minutes."]}}